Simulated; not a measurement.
{"series": "La in place of the oxide's cation in the middle of the oxide, for monoclinic HfO₂ between electrodes, by the electrode", "what_changes": "the electrode", "about": "These values are gathered from the members' own records, and the series may have further members that aren't given here. A pair of members is compared in the methods that have both. The methods disagree on it if two put it in opposite orders, each by more than any stated margin, and it's otherwise too close to tell if one is within that margin. Signs are counted likewise. A percentage is null where the mean size is within the margin. Agreement between methods doesn't show that they're right.", "quantities": [{"quantity": "the formation energy at the electrode's Fermi level, with atoms from their elements, in eV", "methods_and_checks": ["Plane-wave PAW DFT, with waves that fade out about a cutoff of 510 eV and end at 561, a shifted 2×2×1 k-mesh and 0.2 eV of Gaussian smearing, extrapolated to none. The meta-GGA r²SCAN relaxed all the atoms, and so did the screened hybrid HSE06 for a defect that was put over 3.5 Å into the oxide. The other values, with the meta-GGA LAK's and the GGA PBEsol's, are single points on r²SCAN's structures. Each functional's last run had a search for lower electronic states, and a free spin unless a note says otherwise. A hybrid gives the oxide the widest gap of these, and is the least suited to the metal. Against 10 measured barriers for electrons, in stacks with stoichiometric interfaces, HSE06 was 1.34 eV off on average (42% of their size), mostly too low. That failed our check, as it did no better between like cases than predicting no change. Against 8 measured barriers for electrons, in stacks with oxidised interfaces, HSE06 was 0.80 eV off on average (25% of their size), mostly too low. That failed our check, as it did no better between like cases than predicting no change. A defect's shift of the barrier had the measured sign in 9 of 9 cases in HSE06, as a median over sites, though 7 of those medians were under 0.1 eV. No formation energy or size of a shift was checked. The members also differ in their sites' own bonding. Each stack has its own density, of 6 to 11 × 10¹³ defects per cm², and no energy is corrected to a lone defect."], "members": [{"member": "Mo(110) with 5.6 more O per nm², on the oxide's (010) face, 10.6 Å from the electrode's outer plane at interface 2, in the monoclinic HfO₂, where Hf161 had seven O", "note": "Its charge state is −1 in HSE06, LAK and r²SCAN.", "HSE06": 1.14, "LAK": 1.66, "r²SCAN": 1.23}, {"member": "Mo(110), on the oxide's (010) face, 10.4 Å from the electrode's outer plane at interface 1, in the monoclinic HfO₂, where Hf156 had seven O", "note": "Its charge state is −1 in HSE06, LAK and r²SCAN.", "HSE06": 0.93, "LAK": 1.39, "r²SCAN": 1.0}, {"member": "Pt(111), on the oxide's (010) face, 10.5 Å from the electrode's outer plane at interface 2, in the monoclinic HfO₂, where Hf167 had seven O", "note": "Its charge state is −1 in HSE06, LAK and r²SCAN. With a free spin HSE06 makes a false magnet of this electrode (0.34 μB on its average atom), so its values here have no spin. With a free spin LAK makes a false magnet of this electrode (0.29 μB on its average atom), so its values here have no spin.", "HSE06": 2.19, "LAK": 2.69, "r²SCAN": 2.19}, {"member": "TaC(001), on the oxide's (001) face, 8.4 Å from the electrode's outer plane at interface 1, in the monoclinic HfO₂, where Hf209 had seven O", "note": "Its charge state is −1 in HSE06, LAK and r²SCAN. The electrode has drawn O outwards, so that the oxide's outer layers are rebuilt and have O vacancies of their own. ", "HSE06": 0.18, "LAK": 0.26, "r²SCAN": 0.18}, {"member": "TiN(001) with 3.7 more O per nm², on the oxide's (010) face, 10.8 Å from the electrode's outer plane at interface 2, in the monoclinic HfO₂, where Hf205 had seven O", "note": "Its charge state is −1 in HSE06, LAK and r²SCAN. ", "HSE06": 1.48, "LAK": 2.0, "r²SCAN": 1.72}, {"member": "TiN(001) with 7.5 more O per nm², on the oxide's (010) face, 10.8 Å from the electrode's outer plane at interface 2, in the monoclinic HfO₂, where Hf206 had seven O", "note": "Its charge state is −1 in HSE06, LAK and r²SCAN. In HSE06 the spins of far atoms differ from the clean stack's, which adds noise to that energy.", "HSE06": 1.72, "LAK": 2.3, "r²SCAN": 2.01}, {"member": "TiN(001), on the oxide's (010) face, 10.6 Å from the electrode's outer plane at interface 1, in the monoclinic HfO₂, where Hf204 had seven O", "note": "Its charge state is −1 in HSE06, LAK and r²SCAN. The clean oxide has filled states of its own in its gap, 0.6 eV under the Fermi level in r²SCAN. The electrode has drawn O outwards, so that the oxide's outer layers are rebuilt and have O vacancies of their own. ", "HSE06": 0.68, "LAK": 1.08, "r²SCAN": 0.83}, {"member": "TiN(111), on the oxide's (001) face, 7.7 Å from the electrode's outer plane at interface 2, in the monoclinic HfO₂, where Hf271 had seven O", "LAK": 0.84, "r²SCAN": 0.56}, {"member": "Ti₃AlC(001), on the oxide's (001) face, 8.3 Å from the electrode's outer plane at interface 2, in the monoclinic HfO₂, where Hf197 had seven O", "note": "Its charge state is −1 in HSE06, LAK and r²SCAN. With a free spin HSE06 makes a false magnet of this electrode (0.12 μB on its average atom), so its values here have no spin. In LAK and r²SCAN the spins of far atoms differ from the clean stack's, which adds noise to that energy.", "HSE06": 0.19, "LAK": 0.6, "r²SCAN": 0.37}, {"member": "W(110) with 5.6 more O per nm², on the oxide's (010) face, 10.6 Å from the electrode's outer plane at interface 2, in the monoclinic HfO₂, where Hf163 had seven O", "note": "Its charge state is −1 in HSE06, LAK and r²SCAN. In HSE06 the bonding also changed over 5 Å from the defect (W1–O238), which is particular to this model, and the bands' shifts include that dipole.", "HSE06": 1.21, "LAK": 1.62, "r²SCAN": 1.24}, {"member": "W(110), on the oxide's (010) face, 10.5 Å from the electrode's outer plane at interface 1, in the monoclinic HfO₂, where Hf159 had seven O", "note": "Its charge state is −1 in HSE06, LAK and r²SCAN.", "HSE06": 1.2, "LAK": 1.6, "r²SCAN": 1.18}], "agreement": {"margin": 0.05, "all methods": {"on_each_member's_sign": {"agree": 11, "disagree": 0}, "on_each_pair's_order": {"agree": 51, "disagree": 1, "too_close_to_tell": 3}}, "r²SCAN against LAK": {"on_each_member's_sign": {"agree": 11, "disagree": 0}, "on_each_pair's_order": {"agree": 52, "disagree": 0, "too_close_to_tell": 3}, "mean_difference": -0.321, "mean_absolute_difference_as_percent_of_the_mean_size": 22.0, "mean_absolute_difference_in_changes_between_members_as_percent_of_their_mean_size": 15.7}, "HSE06 against LAK": {"on_each_member's_sign": {"agree": 10, "disagree": 0}, "on_each_pair's_order": {"agree": 41, "disagree": 1, "too_close_to_tell": 3}, "mean_difference": -0.428, "mean_absolute_difference_as_percent_of_the_mean_size": 28.2, "mean_absolute_difference_in_changes_between_members_as_percent_of_their_mean_size": 16.0}}}]}